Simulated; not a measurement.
{"formula": "Sb2S6O21", "space_group": "P-1", "property": "point defect", "of": {"defect": "C on O's site", "site": ["O", "2i", 0.3799, 0.092, 0.0929]}, "method": {"name": "r²SCAN+rVV10 supercell at one k-point, searched from several starting structures in PBEsol, corrected for its size, and set against HSE06's band edges", "program": "VASP 6.6.1, with our DFT code for the band edges and the permittivity, and pydefect 0.10.1 for the correction", "known_error": "Twenty-four acceptors' levels were 0.26 eV from measured ones on average, and mostly too deep; formation energies were 0.5 eV off for Schottky and Frenkel pairs, nearly all in halides, and a like calculation of neutral oxygen vacancies was 0.8 eV off."}, "notes": ["Only the nearest neighbours are listed, so longer bonds may be left out.", "The remaining notes are on the crystal's structure and ground state.", "The gap in r²SCAN+rVV10 is typically 20 to 30% too narrow, by our tests.", "With spin–orbit coupling a gap in r²SCAN+rVV10 is usually too narrow, so it needn't be nearer the real one than the gap without."], "caution": "Some of these results are doubtful; see the notes after them.", "values": {"stable_charges": null, "transition_levels": null, "formation_energy_with_fermi_level_at_valence_band_top_eV": null, "formation_energy_with_fermi_level_in_mid_gap_eV": null}, "structure": {"cell": {"a": 6.625, "b": 9.602, "c": 12.172, "alpha": 87.78, "beta": 83.79, "gamma": 83.77}, "sites": [["Sb", "2i", 0.211, 0.4079, 0.2856], ["Sb", "2i", 0.2356, 0.0819, 0.7436], ["S", "2i", 0.0878, 0.3231, 0.9243], ["S", "2i", 0.1097, 0.7005, 0.4563], ["S", "2i", 0.2863, 0.0247, 0.2078], ["S", "2i", 0.3464, 0.4357, 0.7556], ["S", "2i", 0.4301, 0.8091, 0.9096], ["S", "2i", 0.4722, 0.7721, 0.5469], ["O", "2i", 0.0026, 0.2937, 0.4357], ["O", "2i", 0.0548, 0.3405, 0.0404], ["O", "2i", 0.0667, 0.6255, 0.1454], ["O", "2i", 0.0818, 0.8239, 0.3876], ["O", "2i", 0.0891, 0.5694, 0.4009], ["O", "2i", 0.1129, 0.9655, 0.176], ["O", "2i", 0.1753, 0.1752, 0.8983], ["O", "2i", 0.2331, 0.5619, 0.7216], ["O", "2i", 0.2485, 0.1334, 0.2879], ["O", "2i", 0.272, 0.8993, 0.8556], ["O", "2i", 0.287, 0.4109, 0.8865], ["O", "2i", 0.299, 0.311, 0.7024], ["O", "2i", 0.3269, 0.8427, 0.6272], ["O", "2i", 0.3511, 0.6753, 0.4738], ["O", "2i", 0.3797, 0.7828, 0.0238], ["O", "2i", 0.3799, 0.092, 0.0929], ["O", "2i", 0.4093, 0.1442, 0.5287], ["O", "2i", 0.4009, 0.3499, 0.4057], ["O", "2i", 0.4305, 0.562, 0.2495], ["O", "2i", 0.448, 0.9139, 0.2375], ["O", "2i", 0.4889, 0.311, 0.1562]], "relaxed_in": "r²SCAN+rVV10", "starting_structure": "a measured one from the Crystallography Open Database"}, "ground_state": {"method": "r²SCAN+rVV10", "program": "our DFT code", "energy_above_hull_meV_per_atom": 0, "magnetic_order": "none"}, "notes_on_the_results": {"notes": ["Charges from +2 to −2 were calculated, in a supercell of 116 atoms whose images lie 11.1 Å apart. There, at one mean-value k-point, away from Γ, VASP relaxed 20 defect structures with PBEsol, and then, with r²SCAN+rVV10, the best at each charge that the defect held. A relaxation stops, often at its first step in the second functional, once it is predicted to gain under 4 meV more in the first or 8 meV in the second, and that gain is counted. One that runs out of steps may have up to 50 meV left. The size correction (after Kumagai and Oba) uses a static permittivity of 7 to 22 by axis. Of three sites it is on the one that is lowest at a charge of −2, by 0.74 and 0.86 eV in PBEsol. Its other charges were started only there, and on another site its levels may differ. Of the 21 sites that O has, only three were calculated.", "The band edges are HSE06's, by our DFT code, 6.0 eV apart. Aligned by the mean electrostatic potential, HSE06's valence-band top lies 0.66 eV below r²SCAN+rVV10's, and its conduction-band bottom 0.37 eV above r²SCAN+rVV10's, whose gap is 4.95 eV with the supercell's settings. These values leave out spin–orbit coupling, which narrows the ground state's gap by 0.16 eV. Unless it is said below, a deep level stays put while those edges move, so its depth changes by that edge's shift.", "The defect's levels aren't settled, since at a charge of −1 and −2 a run didn't finish or didn't settle.", "The study goes on without counting those runs of the defect, so none of the numbers below is settled. As the Fermi level rises through the gap, the defect's charge goes from +2 to 0, then −2. (+2/0) lies 1.22 eV above the valence-band top and 4.76 eV below the conduction-band bottom. It takes more than one electron at once (negative U), and there the charge +1 lies 0.90 eV higher. (0/−2) lies 3.97 eV above the valence-band top and 2.01 eV below the conduction-band bottom. It takes more than one electron at once (negative U), and there the charge −1 lies 0.59 eV higher.", "At a charge of −2, it has 2 S at 1.57 to 1.60 Å, where O had 2 S at 1.61 to 1.65 Å. At a charge of 0, it has 2 O at 1.26 Å and 1 S at 1.80 Å, where O had 2 S at 1.61 to 1.65 Å (of which 1 S is now 3.15 Å away), and lies 1.7 Å off the site, and 2 O atoms have moved 2.5 to 3.0 Å off their sites. At a charge of +2, it has 2 O at 1.38 to 1.49 Å and 1 S at 1.77 Å, where O had 2 S at 1.61 to 1.65 Å (of which 1 S is now 1.82 Å away), and lies 0.7 Å off the site, and 3 O atoms have moved 0.9 to 1.2 Å towards the defect's site.", "Formation energy, not settled: 3.46 eV with the Fermi level in mid-gap (1.02 eV at the valence-band top and −0.56 eV at the conduction-band bottom), under the conditions of growth that favour the defect most, with chemical potentials, counted from the elements at 0 K, of −1.02 eV for C and −1.57 eV for O, in equilibrium with solid Sb₂(SO₄)₃ from OQMD, solid CO₂ from the Materials Project and solid SO₂ from the Materials Project. Where the energy is below zero, the defect would form until it had moved the Fermi level.", "At a charge of −1 and −2 at least one starting structure didn't settle, or rearranged the whole cell, and is left out.", "The remaining notes are on the crystal's structure and ground state.", "The ground state's band edges weren't searched for again with spin–orbit coupling, so its gap with that may be too wide."]}, "run_times": {"this_property": ["Our DFT code, r²SCAN single point, 2 runs (58 atoms): 12 s (12 k-points) and 37 s (60 k-points) on 16 vCPUs (AMD EPYC).", "Our DFT code, r²SCAN single point with band energies, 3 runs (58 atoms): from 29 s (30 k-points, bands at 4 k-points) to 54 s (12 k-points, bands at 87 k-points) on 16 vCPUs (AMD EPYC), summing to 2.1 min.", "Our DFT code, HSE06 single point with band energies (58 atoms, 8 k-points, bands at 4 k-points): 6.4 min on 32 vCPUs (AMD EPYC).", "Our DFT code, r²SCAN DFPT Γ-point phonons, permittivity and Born charges with their ground state (58 atoms, 12 k-points, further k-points of its own for the field's response): 4.3 min on 16 vCPUs (AMD EPYC).", "pydefect, finite-size charge corrections, 18 runs: 2 to 4 s each on 4 vCPUs, summing to 50 s.", "Its runs, timed or not, include those on the perfect crystal, and any on an element, but not those behind its hull of competing phases."]}}